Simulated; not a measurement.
{"formula": "Zr5Si2As", "space_group": "I4/mcm", "property": "plasma frequency and Fermi velocity", "method": {"name": "r²SCAN", "program": "The DFT code and BoltzTraP2 26.3.1", "known_error": "In our tests on 28 metals, its plasma frequencies missed the measured ones by 13% in the median and were mostly too high, most of all in the magnets Fe and FeSn, at 1.7 and 2.6 times the measured."}, "notes": ["BoltzTraP2 interpolated the bands from 452 irreducible k-points. The sums over the Fermi surface are at 300 K, without spin–orbit coupling. The plasma frequency is Drude's, unscreened. All electrons are taken to have one mean free path λ, which isn't calculated. Correlations that make electrons heavier are left out."], "values": {"plasma_frequency_eV": 2.45, "rms_fermi_velocity_1e5_m_per_s": 2.31, "resistivity_times_mean_free_path_1e-16_ohm_m2": 21.1, "lowest_plasma_frequency_eV": 2.09, "highest_plasma_frequency_eV": 2.61, "resistivity_times_mean_free_path_along_best_axis_1e-16_ohm_m2": 19.1, "resistivity_times_mean_free_path_along_worst_axis_1e-16_ohm_m2": 26.8}, "structure": {"cell": {"a": 6.964, "c": 12.623}, "sites": [["Zr", "4c", 0, 0, 0], ["Zr", "16l", 0.1657, 0.6657, 0.1462], ["Si", "8h", 0.3717, 0.8717, 0], ["As", "4a", 0, 0, 0.25]], "relaxed_in": "r²SCAN", "starting_structure": "a calculated one from the Alexandria database"}, "ground_state": {"method": "r²SCAN", "program": "dft", "energy_above_hull_meV_per_atom": 21, "magnetic_order": "none"}, "notes_on_the_results": {"notes": ["The plasma frequency is 2.61 eV in the ab plane and 2.09 along c, with a root mean square of 2.45. On their own k-mesh, these sums have 0.82 states per eV and atom at the Fermi level.", "The resistivity times λ is 19.1 × 10⁻¹⁶ Ω m² in the ab plane and 26.8 along c, with a harmonic mean of 21.1."]}, "run_times": {"this_property": ["r²SCAN single point with band energies, 7 runs (16 atoms, 144 k-points): from 9 s (bands at 30 k-points) to 49 s (bands at 320 k-points) on 16 vCPUs (AMD EPYC), summing to 3.3 min.", "BoltzTraP2, band interpolation and Boltzmann transport, 4 runs (16 atoms, 11 bands): from 4 s (452 irreducible k-points) to 6 s (180 irreducible k-points) on 4 vCPUs (AMD EPYC), summing to 20 s.", "Together these used 54 vCPU-minutes."]}}